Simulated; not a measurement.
{"title": "On amorphous HfF₄, one Hf atom takes 2 HCOO in exchange for the surface's halide", "sort": "ligand exchange", "process": "A model of a step in thermal atomic layer etching. Materials and reagents are varied systematically, so this pair needn't be a known or workable etch.", "surface": "amorphous HfF₄. The reacting atom is one of the top Hf atoms, chosen for its low coordination. It starts with 6 F as neighbours, of which 2 F are terminal.", "notation": "Each energy is that of its equation's right side less the left, so it's negative where energy is released. What isn't in square brackets is a gas.", "series": [{"series": "On fluorides and fluorinated surfaces, a metal atom takes 2 HCOO in exchange for the surface's halide", "what_changes": "the surface", "here": "amorphous HfF₄"}, {"series": "On surfaces of HfF₄, a metal atom takes 2 HCOO in exchange for the surface's halide", "what_changes": "the face or the site", "here": "amorphous HfF₄"}, {"series": "On amorphous HfF₄, one Hf atom takes 2 of an anionic ligand in exchange for the surface's halide", "what_changes": "the ligand", "here": "HCOO"}, {"series": "On amorphous HfF₄, one Hf atom takes one HCOO after another", "what_changes": "their number", "here": 2}], "method": {"slab": "The slab is the lowest of 16 melts that were quenched within about 25 ps by the learned potential PET-MAD with D3(BJ). Both its sides were relaxed in r²SCAN+rVV10 before its lowest atoms were held. For this record DFT relaxed all but the 41 held atoms of the slab's 105 (Hf₂₁F₈₄), in a periodic cell of 11.80 by 11.80 Å at 90° (1.39 nm²) that is 30 Å high.", "dft": "Plane-wave PAW DFT in our DFT code, with a cutoff of 570 eV (around which the plane waves fade out), the Γ point alone, Gaussian smearing of 0.02 eV and a dipole correction. Each gas is one molecule in a box, at the same cutoff. Structures were converged on r²SCAN+rVV10's own forces, to 0.03 eV/Å unless a doubt says otherwise, by our optimiser, in which a learned potential only chooses the next point. Each energy is then a single point with a search for lower electronic states, magnetic ones included. The values in HSE06-D3(BJ), rev-vdW-DF2, RPBE and ωB97M-V are such single points on r²SCAN+rVV10's structures, and not those methods' own minima or saddles. RPBE has no dispersion term, so can put a state that dispersion binds, as it does a large adsorbed molecule, far too high. The values on a finer k-mesh are single points on the same structures.", "search": "Each changed surface was searched with the potential PET-MAD-S 1.6, learned from r²SCAN without spin, with D3(BJ) added, in 144 to 480 relaxations from random starts, short hot dynamics, ligands placed anew and hops of anions. Only forms in which every ligand is whole and bonded to the reacting atom, and no other metal atom has moved by over 1.6 Å, were counted. Those counts include a deeper search, from new starts and with more moves of anions, for the surface with 2 HCOO on its Hf atom and 2 F fewer and the surface without its Hf atom and 4 F. More starts were then made from these states' forms and their relatives' (with other ligands, or more or fewer, on this slab or a like one), and most were first relaxed and ranked with a second learned potential. Such a start led DFT to the given form of [the surface with 2 HCOO on its Hf atom and 2 F fewer]. This record's counts and times leave out that ranking, and the starts that weren't kept. Molecules' shapes and spins were searched with the learned potential OrbMol-v2. DFT relaxed the lowest one or few of each, and its own lowest is given. A lower form may exist."}, "known_errors": ["This sort missed our check against the temperatures at which chlorosilanes and TiCl₄ begin to etch fluoride powders, which tests only an order. Over 17 cases, the energy of an atom's whole removal from one flat face in r²SCAN+rVV10 put 28 of 38 like pairs (74%) in the measured order, where the mark was 75% and chance gives 50%. Those cases rest on seven slabs, and no other ligand or sort of surface was tested.", "A search with twice the effort and another seed led DFT to a form of one of the changed surfaces over 0.1 eV lower in 11 of 46 repeated cases (by up to 1.33 eV). Those repeats were made without any deeper search. On halides, slabs with 1.5 to 2.1 times the atoms changed 12 cases' energies by 0.076 eV on average (2.1% of their mean size), and by at most 0.22. VASP, on the same structures and where it found the same total moments, changed 26 cases' energies by 0.035 eV on average (1.3% of their mean size), and by at most 0.18. A finer k-mesh changed 24 cases' energies by 0.007 eV on average (0.2% of their mean size), and by at most 0.08.", "With two or more ligands on the atom, one search alone can miss a far lower form. ", "Molecules and crystals passed our check of the changes between like cases, against measured or tabulated enthalpies, which include the vibrations that these energies lack. r²SCAN+rVV10's mean errors, with their shares of the enthalpies' mean size, were 0.17 eV (5%) for 19 sublimations of halides, 0.10 eV (9%) for 13 gaseous dimers and adducts, 0.31 eV (33%) for 9 gas reactions that each exchange two to four F for Cl (half of it from InF₃ alone) and 0.33 eV (35%) for 4 reactions that form gaseous acetylacetonates. In the first two groups its values mostly lie above the enthalpies. On r²SCAN+rVV10's structures the four shares were 4, 8, 50 and 52% in HSE06-D3(BJ); 11, 10, 39 and 46% in rev-vdW-DF2; 43, 42, 41 and 53% in RPBE; 4, 5, 35 and 24% in ωB97M-V.", "Energies are electronic ones, extrapolated to no smearing, with no zero-point, thermal or entropy terms and no spin–orbit coupling. They hold for this slab and coverage, and the slab's size wasn't varied for this case.", "These are differences between minima. No barrier was calculated, nor any decomposition of the ligands, and each gas is the one written molecule, though some would condense or form larger ones."], "doubts": ["An amorphous surface has many unlike sites, and this is one site of one small model."], "values": [{"quantity": "energy to take up the last ligand from its acid", "definition": "[the surface with 1 HCOO on its Hf atom and 1 F fewer] + HCOOH → [the surface with 2 HCOO on its Hf atom and 2 F fewer] + HF", "eV": {"r²SCAN+rVV10": -0.33, "HSE06-D3(BJ)": -0.33, "rev-vdW-DF2": -0.25, "RPBE": 0.24, "ωB97M-V": -0.43, "r²SCAN+rVV10 on a finer k-mesh": -0.33}, "agreement": "The 4 methods with dispersion agree on the sign, and span 0.18 eV, or 55% of r²SCAN+rVV10's value. RPBE, without dispersion, has the opposite sign to r²SCAN+rVV10."}, {"quantity": "energy for the atom to leave with its ligands", "definition": "[the surface with 2 HCOO on its Hf atom and 2 F fewer] → [the surface without its Hf atom and 4 F] + HfF₂(HCOO)₂", "eV": {"r²SCAN+rVV10": 3.99, "HSE06-D3(BJ)": 3.72, "rev-vdW-DF2": 3.15, "RPBE": 1.03, "ωB97M-V": 4.11, "r²SCAN+rVV10 on a finer k-mesh": 3.99}, "agreement": "The 4 methods with dispersion agree on the sign, and span 0.96 eV, or 24% of r²SCAN+rVV10's value. RPBE, without dispersion, has the same sign as r²SCAN+rVV10."}, {"quantity": "energy for the atom to leave as its plain halide", "definition": "[the starting surface] → [the surface without its Hf atom and 4 F] + HfF₄", "eV": {"r²SCAN+rVV10": 3.0, "HSE06-D3(BJ)": 2.72, "rev-vdW-DF2": 2.23, "ωB97M-V": 3.05, "r²SCAN+rVV10 on a finer k-mesh": 3.0}}, {"quantity": "energy of the whole removal from this site", "definition": "[the starting surface] + 2 HCOOH → [the surface without its Hf atom and 4 F] + HfF₂(HCOO)₂ + 2 HF", "eV": {"r²SCAN+rVV10": 3.28, "HSE06-D3(BJ)": 3.06, "rev-vdW-DF2": 2.67, "RPBE": 1.5, "ωB97M-V": 3.27, "r²SCAN+rVV10 on a finer k-mesh": 3.28}, "agreement": "The 4 methods with dispersion agree on the sign, and span 0.61 eV, or 19% of r²SCAN+rVV10's value. RPBE, without dispersion, has the same sign as r²SCAN+rVV10."}], "states": {"about": "All of these are r²SCAN+rVV10's, unless a key names another method. An atom's number is its place in the cell, and a bonded neighbour is any atom within about 1.3 times the sum of the covalent radii. A slab's gap and edges are those of the whole thin slab at its k-points, surface states and underside included, so they aren't the material's own. Where a molecule has no bound empty level, its LUMO is a state of its box. The dipole is the whole cell's, and is positive where its positive end is on top. Numbers differ from state to state. Positions are those of the reacting atom, its ligands and their bonded neighbours, or of the atoms around a vacancy, with the vacuum along +z.", "each": [{"state": "the starting surface", "formula": "Hf₂₁F₈₄", "bonded_neighbours_Å": {"Hf101": "F58 1.88, F29 1.88, F81 2.06, F43 2.08, F40 2.08, F64 2.14"}, "bonds_that_tie_it_to_the_surface_Å": {"Hf101": [2.06, 2.08, 2.08, 2.14]}, "bader_charges_e": {"Hf101": 2.89}, "gap_eV": {"r²SCAN+rVV10": 6.51, "HSE06-D3(BJ)": 8.09}, "band_edges_from_the_vacuum_eV": {"r²SCAN+rVV10": {"highest_filled": -10.42, "lowest_empty": -3.9}, "HSE06-D3(BJ)": {"highest_filled": -11.54, "lowest_empty": -3.45}}, "dipole_e_Å": 0.31, "positions_Å": "F29 11.54 6.23 16.30; F40 10.16 8.56 15.70; F43 10.86 7.35 13.63; F58 8.60 5.91 16.45; F64 8.46 6.97 13.86; F81 10.44 4.86 14.20; Hf101 9.96 6.53 15.32"}, {"state": "the surface with 1 HCOO on its Hf atom and 1 F fewer", "formula": "Hf₂₁CHO₂F₈₃", "other_starts_relaxed_by_dft_lie_higher_by_eV": [0.0, 0.12, 0.19], "bonded_neighbours_Å": {"Hf100": "F29 1.88, F43 2.06, F80 2.11, F63 2.13, F40 2.13, O105 2.15, O107 2.16, C106 2.51"}, "bonds_that_tie_it_to_the_surface_Å": {"Hf100": [2.06, 2.11, 2.13, 2.13]}, "ligands'_bonds_to_metal_atoms_Å": ["HCOO: O105–Hf100 2.15, C106–Hf100 2.51, O107–Hf100 2.16"], "rise_from_its_starting_place_Å": 0.0, "bader_charges_e": {"Hf100": 2.87, "O105": -1.22, "O107": -1.23, "sum over the ligands": -0.64}, "gap_eV": {"r²SCAN+rVV10": 5.84, "HSE06-D3(BJ)": 7.23}, "dipole_e_Å": 0.52}, {"state": "the surface with 2 HCOO on its Hf atom and 2 F fewer", "formula": "Hf₂₁C₂H₂O₄F₈₂", "other_starts_relaxed_by_dft_lie_higher_by_eV": [0.28, 0.28, 0.46, 0.47], "bonded_neighbours_Å": {"Hf99": "F29 1.89, F42 2.08, F79 2.09, F39 2.13, F62 2.14, O108 2.13, O106 2.13"}, "bonds_that_tie_it_to_the_surface_Å": {"Hf99": [2.08, 2.09, 2.13, 2.14]}, "ligands'_bonds_to_metal_atoms_Å": ["HCOO: O104–Hf97 2.14, O106–Hf99 2.13", "HCOO: O108–Hf99 2.13, O110–Hf90 2.13"], "rise_from_its_starting_place_Å": 0.05, "bader_charges_e": {"Hf99": 2.9, "O104": -1.26, "O106": -1.25, "O108": -1.26, "O110": -1.27, "sum over the ligands": -1.34}, "gap_eV": {"r²SCAN+rVV10": 5.69, "HSE06-D3(BJ)": 7.04}, "band_edges_from_the_vacuum_eV": {"r²SCAN+rVV10": {"highest_filled": -9.28, "lowest_empty": -3.59}, "HSE06-D3(BJ)": {"highest_filled": -10.2, "lowest_empty": -3.16}}, "dipole_e_Å": 0.69, "positions_Å": "F29 11.51 6.50 16.29; F39 10.08 8.56 15.67; F42 10.87 7.27 13.73; F62 8.49 6.79 13.75; F79 10.48 4.86 14.17; Hf90 4.11 6.39 14.68; Hf97 6.44 2.19 15.38; Hf99 9.87 6.46 15.36; O104 7.85 3.79 15.66; C105 8.73 3.85 16.56; O106 9.58 4.76 16.62; H107 8.77 3.07 17.33; O108 8.01 6.84 16.33; C109 6.77 6.74 16.20; O110 6.19 6.30 15.15; H111 6.14 7.04 17.04"}, {"state": "HCOOH", "formula": "CH₂O₂", "bonded_neighbours_Å": {"H1": "O2 0.97"}, "bader_charges_e": {"H1": 0.59, "O4": -1.21}}, {"state": "HF", "formula": "HF", "bonded_neighbours_Å": {"H1": "F2 0.92"}, "bader_charges_e": {"H1": 0.72, "F2": -0.72}}, {"state": "the surface without its Hf atom and 4 F", "formula": "Hf₂₀F₈₀", "other_starts_relaxed_by_dft_lie_higher_by_eV": [0.06, 0.06, 0.12, 0.28], "bonded_neighbours_Å": {"F39": "Hf86 2.06, Hf93 2.19", "F60": "Hf91 1.89", "Hf86": "F40 1.87, F39 2.06, F75 2.07, F38 2.09, F29 2.10, F41 2.11, F4 2.19", "Hf85": "F17 2.03, F23 2.03, F69 2.04, F49 2.05, F10 2.07, F77 2.08, F63 2.14", "Hf91": "F60 1.89, F30 1.95, F72 2.06, F28 2.10, F66 2.12, F59 2.15, F26 2.18", "F54": "Hf88 1.89", "F77": "Hf85 2.08, Hf99 2.17", "Hf88": "F34 1.89, F54 1.89, F79 2.11, F19 2.13, F64 2.19, F72 2.19, F8 2.30"}, "gap_eV": {"r²SCAN+rVV10": 6.17, "HSE06-D3(BJ)": 7.77}, "dipole_e_Å": 0.2, "positions_Å": "F39 10.83 -3.71 14.05; F54 17.35 -6.09 15.37; F60 8.37 -4.95 13.74; F77 12.93 -8.37 13.70; Hf85 11.38 -7.84 12.42; Hf86 11.46 -1.85 14.67; Hf88 15.67 -5.58 14.66; Hf91 7.07 -4.49 12.45"}, {"state": "HfF₂(HCOO)₂", "formula": "HfC₂H₂O₄F₂", "other_starts_relaxed_by_dft_lie_higher_by_eV": [0.1], "bonded_neighbours_Å": {"Hf1": "F2 1.89, F3 1.89, O6 2.14, O8 2.14, O10 2.26, O4 2.26, C9 2.54, C5 2.54"}, "bader_charges_e": {"Hf1": 2.78, "F2": -0.69, "F3": -0.69, "O4": -1.24, "O6": -1.24, "O8": -1.24, "O10": -1.24}, "homo_lumo_gap_eV": {"r²SCAN+rVV10": 5.94, "HSE06-D3(BJ)": 7.36}, "positions_Å": "Hf1 8.86 7.52 7.85; F2 9.52 6.79 9.46; F3 8.07 6.04 6.98; O4 7.69 9.00 6.60; C5 7.00 9.24 7.62; O6 7.26 8.62 8.72; H7 6.19 9.97 7.60; O8 10.55 7.68 6.54; C9 10.91 8.80 7.05; O10 10.24 9.31 7.98; H11 11.80 9.31 6.65"}, {"state": "HfF₄", "formula": "HfF₄", "bonded_neighbours_Å": {"Hf1": "F5 1.89, F2 1.89, F4 1.89, F3 1.89"}, "bader_charges_e": {"Hf1": 2.78, "F5": -0.69}}]}, "run_times": ["r²SCAN+rVV10 relaxation in our DFT code, with the learned potential PET-MAD choosing the steps, 20 runs (100 to 111 atoms): 50 to 193 s each on 16 vCPUs (AMD EPYC, AMD EPYC 9755, Intel Xeon).", "r²SCAN+rVV10 single point in our DFT code, with a search for lower electronic states, 25 runs (100 to 111 atoms): 89 to 973 s each on 16 vCPUs (AMD EPYC, AMD EPYC 9755, Intel Xeon).", "search for low forms with the learned potential PET-MAD and D3(BJ), 7 runs (100 to 111 atoms): 1,261 to 3,853 s each on 16 vCPUs (AMD EPYC, Intel Xeon).", "search for low forms with the learned potential PET-MAD and D3(BJ) (105 atoms): 1,984 s on 32 vCPUs (AMD EPYC).", "rev-vdW-DF2 single point in our DFT code, with a search for lower electronic states, 5 runs (100 to 111 atoms): 50 to 147 s each on 16 vCPUs (AMD EPYC, AMD EPYC 9755, Intel Xeon).", "RPBE single point in our DFT code, with a search for lower electronic states, 5 runs (100 to 111 atoms): 32 to 90 s each on 16 vCPUs (AMD EPYC, AMD EPYC 9755, Intel Xeon).", "HSE06-D3(BJ) single point in our DFT code, with a search for lower electronic states (105 atoms): 20 s on one H200.", "ωB97M-V single point in our DFT code, with a search for lower electronic states (105 atoms): 47 s on one H200.", "HSE06-D3(BJ) single point in our DFT code, with a search for lower electronic states, 3 runs (100 to 108 atoms): 576 to 877 s each on 16 vCPUs (AMD EPYC, Intel Xeon).", "ωB97M-V single point in our DFT code, with a search for lower electronic states, 3 runs (100 to 108 atoms): 2,070 to 3,282 s each on 16 vCPUs (AMD EPYC, Intel Xeon).", "HSE06-D3(BJ) single point in our DFT code, with a search for lower electronic states (111 atoms): 22 s on one H100.", "ωB97M-V single point in our DFT code, with a search for lower electronic states (111 atoms): 61 s on one H100.", "search for a molecule's low forms with the learned potential OrbMol-v2, 4 runs (2 to 11 atoms): 11 to 26 s each on 8 vCPUs (AMD EPYC, Intel Xeon).", "r²SCAN+rVV10 relaxation of a molecule in our DFT code, with the learned potential OrbMol-v2 choosing the steps, 5 runs (2 to 11 atoms): 12 to 51 s each on 16 vCPUs (AMD EPYC, Intel Xeon).", "r²SCAN+rVV10 single point of a molecule in our DFT code, with a search for lower electronic states, 9 runs (2 to 11 atoms): 27 to 170 s each on 8 vCPUs (AMD EPYC, Intel Xeon).", "rev-vdW-DF2 single point of a molecule in our DFT code, with a search for lower electronic states, 4 runs (2 to 11 atoms): 18 to 75 s each on 8 vCPUs (AMD EPYC).", "RPBE single point of a molecule in our DFT code, with a search for lower electronic states, 4 runs (2 to 11 atoms): 9 to 46 s each on 8 vCPUs (AMD EPYC).", "HSE06-D3(BJ) single point of a molecule in our DFT code, with a search for lower electronic states, 2 runs (2 to 5 atoms): 19 to 28 s each on 8 vCPUs (AMD EPYC).", "ωB97M-V single point of a molecule in our DFT code, with a search for lower electronic states, 2 runs (2 to 5 atoms): 66 to 72 s each on 8 vCPUs (AMD EPYC).", "HSE06-D3(BJ) single point of a molecule in our DFT code, with a search for lower electronic states, 2 runs (5 to 11 atoms): 11 to 15 s each on one H200.", "ωB97M-V single point of a molecule in our DFT code, with a search for lower electronic states (11 atoms): 26 s on one H200.", "ωB97M-V single point of a molecule in our DFT code, with a search for lower electronic states (5 atoms): 17 s on one H100."]}